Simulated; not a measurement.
{"formula": "MnNb2O6", "space_group": "Pbcn", "property": "the electronic and static permittivities, Born charges and optical vibrations at Γ", "method": {"name": "the dielectric response, starting from the crystal as relaxed in HSE06+D3", "program": "our DFT code", "run_in": "HSE06+D3", "as_run": ["Our DFT code calculated the response to a field and the vibrations at Γ by perturbation theory in HSE06+D3, for the relaxed crystal, in its magnetic order. The force constants come from a coarser k-mesh than usual, on which soft polar vibrations come out too soft."], "by_quantity": ["birefringence: HSE06+D3, of the electrons alone, at long wavelengths; in size", "refractive index: HSE06+D3, of the electrons alone, at long wavelengths"], "in_general": "Perturbation theory gives the electronic permittivity and, except in most magnets, the Born charges. Where it can't take the ground state's functional, another stands in. Harmonic vibrations give the ions' part. Against measurements, r²SCAN's electronic permittivity was typically 5% off (HSE06's 2%), at worst 31% high or 66% low, and the top frequency 3%. Across 120 crystals, r²SCAN's static permittivity was typically 4% off below 20, and 21% above. Our DFT code gives the electrons' response and force constants. A repeat uses VASP. Our own scripts take slopes where runs give only forces or Berry phases, impose symmetry and sum rules, find the modes, and apply Gonze and Lee's formulas."}, "notes": ["Our DFT code calculated the response to a field and the vibrations at Γ by perturbation theory in HSE06+D3, for the relaxed crystal, in its magnetic order. The force constants come from a coarser k-mesh than usual, on which soft polar vibrations come out too soft."], "caution": "Some of these results are doubtful; see the notes after them.", "structure": {"cell": {"a": 14.35, "b": 5.72, "c": 5.034}, "sites": [["Mn", "4c", 0, 0.1785, 0.25], ["Nb", "8d", 0.1621, 0.3182, 0.7588], ["O", "8d", 0.0824, 0.1158, 0.9043], ["O", "8d", 0.0985, 0.4012, 0.44], ["O", "8d", 0.2443, 0.3738, 0.0861]], "relaxed_in": "HSE06+D3", "starting_structure": "a measured one from the Crystallography Open Database"}, "values": {"electronic_permittivity": 4.83, "static_permittivity": 21.9, "refractive_index": 2.198, "birefringence": 0.101, "lowest_optical_vibration_at_Γ_in_cm⁻¹": 69, "highest_vibration_at_Γ_without_the_longitudinal_shift_in_cm⁻¹": 908, "highest_vibration_at_Γ_with_the_longitudinal_shift_in_cm⁻¹": 912}, "notes_on_the_results": {"notes": ["Electronic permittivity ε∞, with the ions held: 4.80 along a, 4.62 along b and 5.07 along c, with a mean of 4.83. Well below the gap and above the vibrations, the mean gives a refractive index of 2.198, and the birefringence is 0.101.", "Born charges in e, as means over directions: Mn +2.85 (principal values +2.56, +2.58 and +3.42), Nb +6.11 (principal values +5.20, +6.07 and +7.07), O1 −2.26 (principal values −4.11, −1.52 and −1.16), O2 −2.56 (principal values −4.17, −2.35 and −1.16), O3 −2.71 (principal values −4.71, −2.44 and −0.99).", "Static permittivity, with the ions free and the cell held: 17.5 along a, 19.2 along b and 29.1 along c, with a mean of 21.9. Of the 17.1 that the ions add to the mean, 3.20 comes from the vibration at 245 cm⁻¹ (kinetic energy 55% O, 29% Mn and 16% Nb), 1.89 from that at 258 cm⁻¹ (49% Nb and 49% O) and 1.60 from that at 203 cm⁻¹ (53% Mn, 26% O and 22% Nb). The lowest vibration that adds 0.1 or more is at 132 cm⁻¹ (70% Nb and 26% Mn), and adds 0.19. The polar vibrations' mean frequency, weighted by what each adds and taken over inverse squares, is 242 cm⁻¹.", "Optical vibrations at Γ, without the longitudinal shift, run from 69 to 908 cm⁻¹, and number 105. The lowest one's kinetic energy is 71% Nb and 29% O, and the highest one's 85% O and 15% Nb. With the field that a long polar wave brings, the highest frequency in any direction is 912 cm⁻¹."], "on_the_method": {"caveats": ["D3's coefficients change steeply with this crystal's size, which may have given it a false cell, energy, modulus or magnetic order."]}}, "run_times": {"this_calculation": ["Our DFT code, HSE06+D3 DFPT Γ-point phonons with their ground state (36 atoms, 12 k-points, spin-polarised): 1.7 h on 32 vCPUs (AMD EPYC).", "Our DFT code, HSE06 single point (36 atoms, 12 k-points, spin-polarised): 54 s on 16 vCPUs (AMD EPYC).", "Our DFT code, HSE06 DFPT permittivity and Born charges with their ground state (36 atoms, 12 k-points, spin-polarised): 13 min on 32 vCPUs (AMD EPYC).", "Together these used 60 vCPU-hours."]}}